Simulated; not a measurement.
{"formula": "Ce2InS5", "space_group": "Pbam", "property": "electric field gradients and quadrupole couplings", "method": {"name": "r²SCAN", "program": "dft", "known_error": "In our tests on 74 crystals, none a known magnet or with a U, 83 quadrupole couplings lay typically 10% from the measured ones, but small ones can be far off, and in four salts with nearly degenerate d orbitals Fe's Mössbauer splittings were mostly 1.6 to 3 times too large."}, "notes": ["The gradients are for atoms at rest. Vzz is the tensor's principal value of largest size. A coupling is the size of eQVzz/h, for the isotope's tabulated quadrupole moment Q (Stone, IAEA, INDC(NDS)-0833, 2021). A site's number counts its element's sites in the structure's order.", "Spin–orbit coupling is left out, which can move the gradients at and beside Ce and In. In our tests it moved some heavy elements' by next to nothing, and Bi's in Bi₂Se₃ by over half.", "The gradients are those of the magnetic state, whose order, uneven filling of the orbitals or slight distortion can give a site a gradient or an asymmetry that the structure's symmetry forbids. Where it makes a site's atoms differ, the largest is given. An NQR line leaves out the hyperfine field of that order, which would split it.", "The remaining notes are on the crystal's structure and ground state.", "r²SCAN leaves the 4f electron of trivalent Ce at the Fermi level, which can make an insulator a metal. A partly filled 4f shell has several states in r²SCAN, and a calculation can end in one that is up to 0.1 eV per atom above the lowest.", "r²SCAN can give a metal moments that are too large, or that the real one lacks, and can choose the wrong order."], "caution": "Some of these results are doubtful; see the notes after them.", "values": {"sites": {"Ce": {"Vzz_1e21_V_per_m2": null}, "In": {"Vzz_1e21_V_per_m2": 5.19, "asymmetry": 0.68, "Vzz_axis": "at 81° to its shortest bond (to S)", "isotope": "115In", "quadrupole_coupling_size_MHz": 96.9, "highest_NQR_line_MHz": 15.5}, "S1": {"Vzz_1e21_V_per_m2": null}, "S2": {"Vzz_1e21_V_per_m2": -4.54, "asymmetry": 0.48, "isotope": "33S", "quadrupole_coupling_size_MHz": 7.62, "highest_NQR_line_MHz": 3.96}, "S3": {"Vzz_1e21_V_per_m2": null}}}, "structure": {"cell": {"a": 7.701, "b": 11.579, "c": 3.919}, "sites": [["Ce", "4g", 0.0288, 0.3243, 0], ["In", "2b", 0, 0, 0.5], ["S", "2d", 0, 0.5, 0.5], ["S", "4g", 0.1707, 0.0943, 0], ["S", "4h", 0.18, 0.8029, 0.5]], "relaxed_in": "r²SCAN", "starting_structure": "a calculated one from the Alexandria database"}, "ground_state": {"method": "r²SCAN", "program": "dft", "energy_above_hull_meV_per_atom": 32, "magnetic_order": "antiferromagnetic", "kind_of_order_is_decided_in_this_method": false}, "notes_on_the_results": {"notes": ["In 10²¹ V/m², Vzz comes out as +9.59 (asymmetry 0.60) at Ce. That isn't given as a value, since the f shell may be partly filled, and this calculation can't be relied on for which of its orbitals are filled.", "In 10²¹ V/m², Vzz comes out as −3.19 (asymmetry 0.06) at S1 and +0.97 (asymmetry 0.31) at S3. That isn't given as a value, since it changes much with the k-points.", "By Löwdin's projections, In's p orbital along the axis of Vzz holds 0.51 electrons, and the two across it 0.53 each on average. These counts move charge from anions to cations, so they compare only between sites with like neighbours, and to about 0.03 electron. In our tests an imbalance of under 0.2 electron followed the gradient poorly.", "At S2, a coarser mesh of k-points may change the gradient by up to a quarter, or by 0.04 × 10²¹ V/m² where it is small.", "The remaining notes are on the crystal's structure and ground state.", "The magnetic order is undecided, since the lowest states are too close to rank with confidence."]}, "run_times": {"this_property": ["r²SCAN single point with electric field gradients, 2 runs (16 atoms, spin-polarised): 3.4 min (270 k-points) and 5.9 min (528 k-points) on 16 vCPUs (AMD EPYC).", "r²SCAN single point (16 atoms, 300 k-points, spin-polarised): 2.9 min on 16 vCPUs (AMD EPYC).", "Together these used 3.3 vCPU-hours."]}}